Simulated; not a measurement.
{"material": "amorphous Ta₄₆Zr₃₀Hf₂₄ oxide", "family": "amorphous high-κ oxides", "design": {"base": "Ta", "second": "Zr", "second_percent": 30, "third": "Hf", "third_percent": 24, "fourth": null, "fourth_percent": 0, "nitrogen": 0}, "nominal_atomic_percent": {"Hf": 7.43, "O": 69.04, "Ta": 14.24, "Zr": 9.29}, "method": "One cell of this glass, which learned potentials quenched from the melt and DFT then relaxed. One cell's values scatter about the glass's. Springs kept the hot anions from pairing. So fast a quench leaves more disorder than a real glass has, and the composition may really crystallise or unmix. VASP then calculated the cells in r²SCAN+rVV10 at one k-point, without spin. A cell counts as relaxed if no force is over 0.15 eV/Å. A learned potential proposes how the ions follow a strain or a field, and directions in which it slides are pinned. That can leave one cell's modulus a fifth too high. The moduli are Voigt's averages, an upper bound. Neighbours are counted within 1.32 times the cation's usual distance to its three nearest anions, and their means are over the cations. The mean bond length averages each kind of bond's median. The formation energy is from the elements' crystals and molecules, whose runs had their own cutoff and k-meshes, with no correction. The electrons' responses are plain r²SCAN's. The spectrum is of independent electrons on a finer mesh, with the empty bands raised by HSE06's shift. Tauc's line is fitted where α is 30,000 to 200,000 per cm, and no gap is given where it ends well below the cells' lowest transitions. The index is at 633 nm, from ε∞ in a finite field, with that spectrum's dispersion.", "check_against_measurements": {"summary": "Against measurements on dense films and bulk glasses of oxides and oxynitrides, this method's mean error, and its root-mean-square error in a change, were: density 1% low and 5% (45 cases); Young's modulus 18% low and 21% (29 cases); index 1% high and 3% (34 cases); dielectric constant κ 3% low and 37% (76 cases); Tauc gap 13% low and 23% (31 cases, and 1 with no value). Over amorphous materials of all sorts, they were 1% high and 2% for 50 bond lengths, and 1% high and 13% for 53 coordination numbers. No formation energy or thermal conductivity was compared.", "properties": {"density": {"bar": "met", "least_change_taken_as_resolved": "12%"}, "Young's modulus": {"bar": "missed, with an error in a change of 21% (23% among films), against a bar of 11% and 64% for predicting no change", "least_change_taken_as_resolved": "26%"}, "refractive index": {"bar": "missed, with an error in a change of 4.1% among films, against a bar of 3.5% and 19% for predicting no change", "least_change_taken_as_resolved": "7%"}, "dielectric constant κ": {"bar": "missed, with an error in a change of 37% (45% among films), against a bar of 15% and 90% for predicting no change", "least_change_taken_as_resolved": "57%"}, "Tauc gap": {"bar": "missed, with an error in a change of 23%, against a bar of 9% and 39% for predicting no change", "least_change_taken_as_resolved": "26%"}, "mean bond length": {"bar": "missed, with an error in a change of 2.7% among films, against a bar of 2% and 22% for predicting no change", "least_change_taken_as_resolved": "4%"}, "mean coordination number": {"bar": "missed, with an error in a change of 13% (15% among films), against a bar of 10% and 69% for predicting no change", "least_change_taken_as_resolved": "17%"}}}, "known_limit": "In the comparison with measurements, five of nine films with much La or Zr had a calculated κ of 1.6 to 1.8 times the measured one, though two of LaLuO₃ had a third too little. So a rise in κ that comes from adding either may not be real.", "atoms_in_the_cell": {"Hf": 7, "O": 67, "Ta": 14, "Zr": 9}, "density_g_per_cm3": 7.656, "youngs_modulus_gpa": 131.567, "mean_coordination": 6.167, "mean_bond_length_angstrom": 2.053, "formation_energy_ev_per_atom": -3.361, "bulk_modulus_gpa": 116.804, "shear_modulus_gpa": 50.129, "failures": [], "structure_from_the_learned_potential": {"cubic_cell_side_angstrom": 10.75, "positions_angstrom": {"Hf": [[4.517, 1.908, 2.267], [7.909, 2.136, 2.308], [10.461, 1.85, 5.263], [8.678, 7.452, 5.377], [10.393, 7.26, 1.65], [6.183, 3.112, 5.114], [5.79, 4.917, 1.793]], "O": [[6.604, 7.652, 5.788], [1.227, 3.265, 2.019], [2.868, 6.551, 9.087], [5.286, 4.814, 5.377], [6.447, 1.515, 3.701], [9.796, 6.748, 10.531], [3.342, 8.82, 9.797], [8.693, 0.323, 2.931], [6.073, 2.8, 1.467], [10.012, 5.323, 8.616], [8.494, 1.427, 5.398], [10.152, 6.625, 6.59], [1.559, 6.68, 1.069], [7.284, 1.618, 8.732], [3.721, 0.079, 3.173], [4.73, 4.447, 8.759], [1.656, 0.62, 9.465], [8.452, 5.353, 5.23], [9.327, 9.074, 1.087], [10.082, 3.433, 6.476], [3.856, 8.418, 3.946], [7.164, 5.418, 0.301], [0.412, 5.062, 4.214], [6.976, 10.284, 6.547], [0.48, 0.375, 3.821], [4.057, 2.651, 4.242], [7.685, 0.504, 0.467], [0.114, 8.541, 8.902], [10.244, 2.874, 9.739], [2.898, 5.765, 4.272], [7.356, 3.493, 6.613], [5.667, 6.445, 3.039], [8.343, 3.036, 0.559], [6.339, 9.593, 3.754], [4.456, 0.677, 9.149], [5.05, 0.113, 1.18], [7.366, 4.074, 3.222], [7.873, 4.194, 8.916], [1.163, 8.212, 5.175], [8.732, 8.565, 7.239], [7.923, 7.935, 9.511], [1.916, 3.936, 10.057], [3.509, 8.68, 1.356], [6.682, 9.867, 9.119], [7.701, 6.347, 7.709], [4.627, 6.063, 0.394], [1.767, 5.136, 7.182], [2.673, 10.74, 5.649], [4.926, 9.429, 7.383], [10.062, 1.27, 0.949], [6.362, 8.678, 1.204], [8.967, 9.325, 4.755], [0.233, 0.629, 6.798], [3.403, 7.103, 6.402], [1.45, 0.114, 1.19], [0.64, 8.821, 2.563], [5.272, 1.726, 6.465], [2.075, 9.294, 7.618], [2.834, 2.705, 7.656], [3.218, 1.867, 0.706], [9.652, 0.1, 9.236], [5.43, 7.292, 8.494], [9.588, 2.898, 3.508], [1.593, 2.704, 4.95], [9.771, 5.17, 1.728], [3.983, 4.035, 2.214], [9.31, 6.928, 3.431]], "Ta": [[2.817, 4.362, 8.524], [10.521, 10.527, 2.142], [7.616, 9.375, 0.122], [3.127, 7.147, 0.182], [8.778, 1.626, 9.956], [3.554, 8.204, 7.921], [7.672, 10.628, 4.705], [0.604, 10.38, 8.315], [9.364, 4.812, 3.57], [4.892, 9.397, 2.587], [5.864, 0.611, 7.983], [8.783, 4.589, 7.099], [9.589, 7.251, 8.559], [6.809, 8.44, 7.653]], "Zr": [[2.093, 9.587, 4.159], [2.342, 3.983, 3.483], [3.178, 1.805, 5.92], [6.281, 5.53, 9.22], [3.336, 10.658, 0.062], [4.833, 6.639, 4.81], [9.2, 4.705, 10.465], [1.431, 6.321, 5.638], [1.182, 2.254, 0.354]]}}, "structure_relaxed_by_dft": {"cubic_cell_side_angstrom": 10.717, "positions_angstrom": {"Hf": [[4.521, 1.887, 2.256], [7.889, 2.12, 2.287], [10.395, 1.853, 5.207], [8.676, 7.468, 5.357], [10.356, 7.249, 1.655], [6.205, 3.076, 5.086], [5.788, 4.91, 1.809]], "O": [[6.607, 7.626, 5.779], [1.227, 3.235, 2.018], [2.844, 6.515, 9.036], [5.261, 4.767, 5.283], [6.393, 1.474, 3.648], [9.767, 6.741, 10.51], [3.319, 8.748, 9.79], [8.679, 0.325, 2.923], [6.071, 2.808, 1.447], [10.001, 5.31, 8.604], [8.367, 1.533, 5.325], [10.122, 6.601, 6.587], [1.537, 6.63, 1.066], [7.222, 1.631, 8.693], [3.7, 0.04, 3.127], [4.72, 4.443, 8.673], [1.628, 0.628, 9.425], [8.437, 5.376, 5.225], [9.307, 9.06, 1.078], [10.03, 3.414, 6.448], [3.847, 8.399, 3.98], [7.175, 5.397, 0.341], [0.41, 5.056, 4.203], [6.967, 10.268, 6.535], [0.491, 0.39, 3.798], [4.015, 2.61, 4.205], [7.654, 0.546, 0.48], [0.128, 8.529, 8.898], [10.22, 2.865, 9.678], [2.884, 5.768, 4.231], [7.293, 3.559, 6.617], [5.644, 6.503, 3.005], [8.371, 3.035, 0.582], [6.343, 9.529, 3.757], [4.403, 0.652, 9.115], [5.045, 0.078, 1.174], [7.336, 4.059, 3.244], [7.869, 4.169, 8.922], [1.127, 8.198, 5.17], [8.72, 8.548, 7.227], [7.905, 7.934, 9.498], [1.901, 3.964, 10.058], [3.531, 8.557, 1.374], [6.659, 9.855, 9.103], [7.683, 6.345, 7.726], [4.641, 5.977, 0.342], [1.761, 5.075, 7.134], [2.687, 10.698, 5.641], [4.916, 9.405, 7.363], [10.057, 1.238, 0.901], [6.357, 8.633, 1.2], [8.974, 9.352, 4.773], [0.186, 0.626, 6.739], [3.396, 7.064, 6.386], [1.476, 0.073, 1.184], [0.635, 8.784, 2.573], [5.247, 1.725, 6.427], [2.057, 9.26, 7.606], [2.81, 2.663, 7.679], [3.227, 1.855, 0.687], [9.578, 0.092, 9.197], [5.42, 7.274, 8.491], [9.575, 2.896, 3.46], [1.562, 2.7, 4.956], [9.756, 5.174, 1.733], [3.993, 4.028, 2.218], [9.256, 6.927, 3.413]], "Ta": [[2.803, 4.343, 8.503], [10.491, 10.489, 2.12], [7.588, 9.381, 0.111], [3.117, 7.067, 0.181], [8.734, 1.647, 9.901], [3.541, 8.173, 7.905], [7.628, 10.608, 4.69], [0.575, 10.359, 8.272], [9.329, 4.809, 3.57], [4.896, 9.308, 2.576], [5.812, 0.608, 7.946], [8.767, 4.6, 7.092], [9.57, 7.235, 8.558], [6.799, 8.412, 7.644]], "Zr": [[2.083, 9.568, 4.147], [2.351, 3.962, 3.475], [3.147, 1.804, 5.911], [6.264, 5.503, 9.227], [3.319, 10.605, 0.074], [4.822, 6.622, 4.801], [9.213, 4.692, 10.456], [1.427, 6.307, 5.621], [1.196, 2.253, 0.338]]}}, "run_times": ["melt and quench on the learned potential PET-MAD-S 1.6 (with VASP's single points, to correct its pressure), 6 runs (97 to 100 atoms): 3,541 to 6,273 s each on 4 vCPUs (AMD EPYC, Intel Xeon).", "r²SCAN+rVV10 relaxation in VASP, 6 runs (97 to 100 atoms): 286 to 1,361 s each on 16 vCPUs (AMD EPYC, Intel Xeon).", "r²SCAN response to a field in VASP, 4 runs (97 to 100 atoms): 982 to 2,648 s each on 16 vCPUs (AMD EPYC).", "r²SCAN+rVV10 force constants in VASP, 4 runs (97 to 100 atoms): 440 to 673 s each on 16 vCPUs (AMD EPYC, Intel Xeon).", "r²SCAN+rVV10 elastic constants in VASP, 6 runs (97 to 100 atoms): 625 to 1,373 s each on 16 vCPUs (AMD EPYC, Intel Xeon).", "HSE06 levels in VASP, 4 runs (97 to 100 atoms): 230 to 349 s each on 16 vCPUs (AMD EPYC, Intel Xeon).", "r²SCAN optical spectrum in VASP, 4 runs (97 to 100 atoms): 474 to 812 s each on 16 vCPUs (AMD EPYC, Intel Xeon)."]}